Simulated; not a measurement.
{"formula": "InPS4", "space_group": "I-4", "property": "point defect", "of": {"defect": "Zn on In's site"}, "method": {"name": "HSE06 supercell at one k-point, with the atoms held where r²SCAN left them after a search in PBEsol, and corrected for its size", "program": "VASP 6.6.1, with our DFT code for the band gap and the permittivities, and pydefect 0.10.1 for the correction", "known_error": "Only two deep acceptors' levels were checked, which were 0.06 and 0.13 eV deeper than measured; it binds localised holes less deeply than our study in r²SCAN, by up to 2 eV in the widest gaps."}, "notes": ["Charges from +3 to −1 were calculated, in a supercell of 48 atoms whose images lie 11.5 Å apart. There, at one mean-value k-point, away from Γ, VASP relaxed 19 defect structures with PBEsol, and then, with r²SCAN, the best at each charge that the defect held. A relaxation stops, often at its first step in the second functional, once it is predicted to gain under 4 meV more in the first or 8 meV in the second, and that gain is counted. One that runs out of steps may have up to 50 meV left. The size correction (after Kumagai and Oba) uses a static permittivity of 7.6 to 10.1 by axis.", "This Zn has no valence electron left to give once the defect's charge is −1, so at +1 the further holes are on the host's atoms. Only the nearest neighbours are listed, so longer bonds may be left out.", "The remaining notes are on the crystal's structure and ground state.", "The gap in r²SCAN is typically 20 to 30% too narrow, by our tests."], "caution": "Some of these results are doubtful; see the notes after them.", "values": {"host_band_gap_eV": 3.5, "stable_charges": null, "transition_levels": [{"charges": "+1/-1", "above_valence_band_eV": null, "below_conduction_band_eV": null}]}, "structure": {"cell": {"a": 5.757, "c": 9.043}, "sites": [["In", "2a", 0, 0, 0], ["P", "2c", 0, 0.5, 0.25], ["S", "8g", 0.1953, 0.2688, 0.3693]], "relaxed_in": "r²SCAN", "starting_structure": "a measured one from the Crystallography Open Database"}, "ground_state": {"method": "r²SCAN", "program": "our DFT code", "energy_above_hull_meV_per_atom": 0, "magnetic_order": "none"}, "notes_on_the_results": {"notes": ["VASP then ran HSE06 on five of the defect's structures and on the perfect cell, with the atoms held. Those are the states that were stable in r²SCAN or might become so, and the hybrid hasn't tested any other charge. The valence-band top is the perfect cell's highest level, moved by r²SCAN's step from its k-point to the true top, and the gap of 3.5 eV is HSE06's by our DFT code.", "As the Fermi level rises through the gap, the defect's charge seems to go from +1 to −1. (+1/−1) isn't settled: at a charge of 0, the study in r²SCAN, with self-interaction taken out, traps its hole, and the hybrid binds it less than that study does, and by under 0.6 eV if at all, on a structure from that study. Whatever that state's energy, the charges +1 and −1 cross 0.59 eV above the valence-band top and 2.90 eV below the conduction-band bottom, so the acceptor level is at least that deep. The charge of +1 may not be stable at all, since the state at a charge of 0 may lie lower.", "Counting from the valence-band top, the study from r²SCAN's energies, in the same gap, has (+1/0) unsettled at 0.28 eV; (0/−1) at 0.75 eV. That study's energy at a charge of 0 isn't plain r²SCAN's, whose self-interaction tends to spread a carrier. The trapped hole's energy is taken from its orbital, as calculated in the same structure without that carrier.", "At a charge of −1, it has 4 S at 2.36 Å, where In had 4 S at 2.50 Å. At a charge of +1, it has 4 S at 2.29 to 2.58 Å, where In had 4 S at 2.50 Å, and lies 0.4 Å off the site, and one In atom has moved 1.4 Å towards the defect's site, and two S have formed a bond of 2.13 Å.", "With self-interaction taken out, the study in r²SCAN traps a hole 0.75 eV from the valence-band top, at a charge of 0. Methods can differ by half an eV or more on such a carrier, even on one structure.", "These further numbers aren't settled. A state at a charge of 0 isn't counted, since a carrier is bound less than in r²SCAN with its self-interaction taken out. If it is counted, then by HSE06's own states, at +2, +1, 0 and −1, the metastable (0/−1) lies 0.39 eV above the valence-band top.", "HSE06 often makes so wide a gap too narrow, by a few tenths of an eV or, in the widest, by over 2 eV, so levels may lie further from one edge or both than is given, and one just inside the true gap may be missed.", "The remaining notes are on the crystal's structure and ground state.", "Learned potentials relaxed some other structures of this formula and put them higher, and DFT didn't calculate them, so one may still be lower."]}, "run_times": {"this_property": ["Our DFT code, r²SCAN single point (6 atoms, 4×4×4 k-mesh): 6 s on 4 vCPUs (AMD EPYC).", "Our DFT code, HSE06 single point with band energies (6 atoms, 4×4×4 k-mesh, bands at 1 k-point): 15 s on 16 vCPUs (AMD EPYC).", "Our DFT code, r²SCAN single point with band energies (6 atoms, 5×5×5 k-mesh, bands at 4 k-points): 7 s on 4 vCPUs (AMD EPYC).", "Our DFT code, r²SCAN DFPT Γ-point phonons, permittivity and Born charges with their ground state (6 atoms, 5×5×5 k-mesh, further k-points of its own for the field's response): 17 s on 16 vCPUs (AMD EPYC).", "pydefect, finite-size charge corrections, 28 runs: 2 s each on 4 vCPUs (AMD EPYC), summing to 56 s.", "Its runs, timed or not, include those on the perfect crystal, and the semilocal search for the defect's structures."]}}